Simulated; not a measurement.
{"step": "Al(CH3)2* + ZrBr4* → Al(CH3)2Br* + ZrBr3*", "face": "D0₂₃-ZrAl₃(110)", "about": "Part of a network of reactions for the thermal atomic layer deposition of ZrAl3 on itself. The slab was cut from the crystal at rev-vdW-DF2's lattice (a = 4.007, c = 17.296 Å), and is 8.6 Å thick, with its lowest 57% of atoms held and Al outermost. In rev-vdW-DF2 it had the lowest surface energy of 26 endings of 5 low-index faces that aren't polar, each in its smallest cell, at chemical potentials midway between those of the film's equilibria with its two neighbouring solids. In rev-vdW-DF2's tests of this slab with Cl, CO and an adatom, a finer k-mesh than the energies' moved an energy of adsorption by up to 0.03 eV (1.9%), a wider cell (where the site was the same) by 0.01 eV (0.7%), and more held layers by 0.05 eV (3.6%), where the percentages are of those energies' mean size. The film is taken to be this form of the crystal, though it may grow in another, or be amorphous.", "method": "Plane-wave PAW DFT in our DFT code. rev-vdW-DF2 made the structures and vibrations, from starts that learned potentials proposed, and r²SCAN+rVV10, optB88-vdW and RPBE are single points on those structures. optB88-vdW is close kin to rev-vdW-DF2, so their agreement shows little, and RPBE has no dispersion, so it binds large fragments too weakly. A star marks what is adsorbed. Each fragment is alone in its cell on a clean face, where a film that grows is crowded and rough. Energies are electronic, with no zero-point energy unless they say so. The slab is Al66Zr18, with its lowest 48 atoms held, in a cell of 1.47 nm² by 25 Å, with a dipole correction. Its k-mesh is 2×2 shifted for structures and 3×3 shifted for energies, which are extrapolated from a Gaussian smearing of 0.2 eV. Each energy had a search for lower electronic states. rev-vdW-DF2's also tested for a magnet, and the other methods have spin only where it found one. Wavenumbers are with the slab held still, so by the reduced mass the stretch of a bond to one of its atoms is too low, by up to about half where that atom is much the lighter. Reactants and products are each at their lowest found, and apart, from runs that aren't among those timed here. For a metal complex that any cycle doses, a whole silane, H2, O2, O3 and N2O, that is only among the forms in which it lands from the gas. Atoms count as bonded within 1.22 times the sum of their covalent radii plus 0.1 Å, and hollows of different stacking aren't told apart.", "search": "The learned potential PET-MAD began 18 scans and 40 guesses with the bonds half made, and refined the lowest, which it also tried at 24 other places. Another learned potential climbed from 32 copies of the lowest tops. DFT tried 4 of the lowest paths, and a lower one may exist. Moves between sites and conformers are taken to be faster than the step. One calculator jumped between all these structures, which is the likely cause of any warning on its trajectory's energy.", "known_errors": ["Against 15 barriers of small molecules on Ru, Rh, Ir and NiAl, derived from measurements (three are those of functionals that match molecular beams, one of them RPBE), the mean absolute error was 0.41 eV (46% of the mean size) in rev-vdW-DF2, 0.50 (55%) in r²SCAN+rVV10, 0.35 (39%) in optB88-vdW and 0.16 (18%) in RPBE. On average rev-vdW-DF2 put the 7 from the gas 0.56 eV (77%) too low, the 5 splittings on the surface 0.29 eV (31%) too low and the 3 recombinations 0.28 eV (22%) too high. In rev-vdW-DF2, 29 differences between them of over 0.2 eV (0.87 on average) were 58% off, and 86% had the right sign. So rev-vdW-DF2 missed our pass mark (0.2 eV and 25%, with differences under 50% off and 85% right in sign). RPBE met it. Trends between faces are barely tested. No measured case had a halogen, a precursor or a large ligand, or was on Mo or a silicide.", "In all 26 whole reactions that were checked against tabulated enthalpies (of metal halides, carbonyls and RuO₄), all four methods put the way from the gaseous precursor to the film too far uphill, by a mean 1.6 to 1.9 eV a molecule (47% to 57% of the mean size). Their spread doesn't show this error, and how it's shared among the steps is unknown.", "A random 162 steps were searched again on PET-MAD alone, about three times as hard and from another seed. In rev-vdW-DF2 its top was over 0.1 eV lower (about 14% of a typical barrier) in 24, and that much higher in 11. Only 10 of the lower ones were converged saddles that lead to the products, and those were at most 0.5 eV lower.", "As a test of the program alone, VASP made r²SCAN+rVV10 single points on the same structures for 1099 steps of smaller fragments without spin. Its barriers differed from our DFT code's by a mean 0.004 eV (0.6% of their mean size), and by at most 0.03."], "outcome": "The top is a saddle that was converged on DFT's forces, with a negative curvature along its mode. DFT relaxations from its two sides gave the structures before and after it. Those could stop at 0.05 eV/Å, so either may be a shelf and no true minimum.", "top_above_the_reactants_eV": {"r²SCAN+rVV10": 0.7, "optB88-vdW": 0.6, "RPBE": 0.73}, "reaction_energy_eV": {"rev-vdW-DF2": 0.35, "r²SCAN+rVV10": 0.42, "optB88-vdW": 0.34, "RPBE": 0.3, "range": "0.12 eV, 34% of their mean size (0.08 eV without RPBE)", "signs": "agree"}, "rates": {"about": "By transition-state theory, at kT/h over the highest in free energy of the top and the two sides, with no tunnelling, diffusion or count of equivalent paths. Where two fragments meet, a constant is per site, and is to be multiplied by both coverages. The adsorbate's atoms vibrate harmonically on a rigid slab, with imaginary modes and those under 50 cm⁻¹ raised to that, which understates the entropy of what is loosely bound.", "°C": [200, 300, 400], "forward": {"rev-vdW-DF2_zero_point_change_to_the_top_eV": 0.0, "rev-vdW-DF2_prefactor_over_the_top_at_300_°C_per_s": "2.0e+12", "log10_rate_constant_per_s": {"rev-vdW-DF2": [5.7, 6.8, 7.6], "r²SCAN+rVV10": [4.9, 6.2, 7.1], "optB88-vdW": [5.9, 7.0, 7.8], "RPBE": [4.5, 5.9, 6.8], "range": [1.4, 1.1, 1.0], "range_without_RPBE": [1.0, 0.8, 0.7]}}, "backward": {"rev-vdW-DF2_zero_point_change_to_the_top_eV": 0.0, "rev-vdW-DF2_prefactor_over_the_top_at_300_°C_per_s": "1.1e+12", "log10_rate_constant_per_s": {"rev-vdW-DF2": [9.2, 9.7, 10.0], "r²SCAN+rVV10": [9.0, 9.6, 9.9], "optB88-vdW": [9.2, 9.7, 10.1], "RPBE": [7.5, 8.3, 8.8], "range": [1.7, 1.4, 1.3], "range_without_RPBE": [0.2, 0.1, 0.2]}}}, "in_rev-vdW-DF2": {"apart": {"Al(CH3)2*": "Al to 3 Al and 1 Zr; C to 1 Al", "ZrBr4*": "Zr to 4 Al and 1 Zr; Br to 1 Al (×4)", "Al(CH3)2Br*": "Al to 3 Al and 1 Zr; Br to 1 Al; C to 1 Al", "ZrBr3*": "Zr to 4 Al and 1 Zr; Br to 1 Al (×3)"}, "along_the_path": {"before": {"eV_against_the_top_on_the_structures_mesh": -0.64, "parting_Zr10–Br14_Å": 2.67, "forming_Al1–Br14_Å": 4.6, "bonded": "Al to 3 Al and 1 Zr; C to 1 Al; Zr to 4 Al and 1 Zr; Br to 1 Al (×4)"}, "top": {"eV_against_the_top_on_the_structures_mesh": 0.0, "parting_Zr10–Br14_Å": 3.58, "forming_Al1–Br14_Å": 2.78, "bonded": "Al to 3 Al and 1 Zr; C to 1 Al; Zr to 4 Al and 1 Zr; Br to 1 Al (×4)"}, "after": {"eV_against_the_top_on_the_structures_mesh": -0.09, "parting_Zr10–Br14_Å": 4.55, "forming_Al1–Br14_Å": 2.59, "bonded": "Al to 2 Al and 1 Zr; C to 1 Al; Zr to 4 Al and 1 Zr; Br to 1 Al (×4)"}}, "at_the_top": {"bonds_to_the_slab_Å": {"Al1–Al(s)": [2.68, 2.96, 3.15], "Al1–Zr(s)": [2.89], "C2–Al(s)": [2.16], "Zr10–Al(s)": [3.0, 3.05, 3.24, 3.31], "Zr10–Zr(s)": [3.02], "Br11–Al(s)": [2.66], "Br12–Al(s)": [2.59], "Br13–Al(s)": [2.6], "Br14–Al(s)": [2.62]}, "own_bonds_Å": {"Al1–C2": 2.26, "Al1–C6": 1.98, "Zr10–Br11": 2.65, "Zr10–Br12": 2.69, "Zr10–Br13": 2.67, "Al1–Br14": 2.78}, "bader_charge_e": -1.81, "bader_charges_e": {"Al1": 1.25, "C2": -0.9, "C6": -0.7, "Zr10": 1.33, "Br11": -0.69, "Br12": -0.69, "Br13": -0.69, "Br14": -0.78}, "work_function_eV": {"clean": 4.21, "with_it": 4.33}, "d_band_centre_of_the_bonded_atoms_when_clean_eV": 1.24, "largest_move_of_a_slab_atom_Å": 0.22, "wavenumbers_cm-1": "47i 32 34 44 55 72 79 84 88 93 96 97 116 123 129 138 150 164 168 184 189 221 227 274 374 534 598 623 636 667 1174 1193 1378 1383 1393 1398 2904 2913 2954 2984 3001 3002", "structure_Å": "Al1 0.00 0.00 1.38; C2 2.13 -0.32 2.06; H3 3.07 -0.89 1.98; H4 1.57 -0.88 2.83; H5 2.39 0.67 2.48; C6 -0.62 0.94 3.00; H7 -0.23 0.46 3.92; H8 -0.29 1.99 3.01; H9 -1.72 0.94 3.06; Zr10 -3.95 -3.77 1.54; Br11 -3.39 -6.22 2.42; Br12 -6.43 -4.12 2.53; Br13 -4.18 -1.27 2.44; Br14 -0.66 -2.55 2.27; Zr(s) -0.44 0.14 -1.47; Al(s) -0.94 2.66 -0.02; Al(s) 2.20 -0.40 -0.09; Al(s) 0.10 -2.48 -0.23; Zr(s) -4.42 -3.87 -1.44; Al(s) -4.98 -1.37 -0.04; Al(s) -6.90 -3.42 0.08; Al(s) -1.77 -4.50 -0.38; Al(s) -3.82 -6.51 -0.19"}}, "run_times": ["a search for a fragment's poses with the learned potential PET-MAD (93 atoms): 835 s on 16 vCPUs (Intel Xeon).", "a search for a step's saddles with the learned potential PET-MAD (98 atoms): 1,537 s on 16 vCPUs (Intel Xeon).", "rev-vdW-DF2 search for a saddle and its ends in our DFT code, with the learned potential PET-MAD choosing the steps (98 atoms): 1,636 s on 16 vCPUs (Intel Xeon).", "rev-vdW-DF2 relaxation of a slab in our DFT code (84 atoms): 34 s on 16 vCPUs (Intel Xeon).", "rev-vdW-DF2 single point on a slab in our DFT code, with a search for lower electronic states, 3 runs (84 to 98 atoms): 63 to 289 s each on 16 vCPUs (AMD EPYC, Intel Xeon).", "r²SCAN+rVV10 single point on a slab in our DFT code, with a search for lower electronic states, 2 runs (84 to 98 atoms): 99 to 371 s each on 16 vCPUs (AMD EPYC, Intel Xeon).", "optB88-vdW single point on a slab in our DFT code, with a search for lower electronic states, 2 runs (84 to 98 atoms): 56 to 76 s each on 16 vCPUs (AMD EPYC, Intel Xeon).", "RPBE single point on a slab in our DFT code, with a search for lower electronic states, 2 runs (84 to 98 atoms): 31 to 41 s each on 16 vCPUs (AMD EPYC).", "searches for saddles and their ends with a learned potential, and not DFT (98 atoms): 30 s on one shared H100.", "rev-vdW-DF2 force constants of an adsorbate by finite differences in our DFT code, 3 runs (98 atoms): 224 to 1,111 s each on 16 vCPUs (AMD EPYC, Intel Xeon)."]}